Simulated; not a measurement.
{"formula": "NbMo3Fe8", "space_group": "P3m1", "property": "Bader charges", "method": {"name": "r²SCAN, with Bader's analysis of the density", "program": "our DFT code", "known_error": "In our tests on over 100 crystals, our DFT code's and VASP's mean charges of an element differed by 0.01 e in the median, and by about 0.3 e at most, in perchlorates, where our DFT code's match a calculation with all the electrons."}, "notes": ["Sites are numbered by element in the order of the structure's list, and are given only where an element's atoms differ by 0.05 e or more.", "A Bader charge is not an oxidation state: in a salt it's usually smaller, and in an alloy it also counts how the atoms share the space.", "Our own script averages the atoms' charges, and gives any maximum of the density on a bond between two like atoms of a non-metal or metalloid to those atoms.", "Electrons between the atoms, as in an electride, count as an atom's unless the density has a maximum there.", "The remaining notes are on the crystal's structure and ground state.", "r²SCAN puts the magnetic metals Cr, Fe and Co too low in energy beside many of their compounds, so one that has been made can seem unstable, most of all where that element is among its competing phases.", "r²SCAN can give a metal moments that are too large, or that the real one lacks, and can choose the wrong order."], "structure": {"cell": {"a": 4.825, "c": 7.876}, "sites": [["Nb", "1a", 0, 0, 0], ["Mo", "1a", 0, 0, 0.3844], ["Mo", "1b", "1/3", "2/3", 0.4991], ["Mo", "1b", "1/3", "2/3", 0.8741], ["Fe", "1c", "2/3", "1/3", 0.4387], ["Fe", "1c", "2/3", "1/3", 0.938], ["Fe", "3d", 0.4972, 0.5028, 0.1905], ["Fe", "3d", 0.8358, 0.1642, 0.6875]], "relaxed_in": "r²SCAN", "starting_structure": "a calculated one from the Alexandria database"}, "values": {"mean_charges_e": {"Nb": 1.01, "Mo": 0.24, "Fe": -0.22}, "charges_of_unlike_sites_e": {"Mo1": 0.26, "Mo2": 0.31, "Mo3": 0.15, "Fe1": -0.17, "Fe2": -0.29, "Fe3": -0.23, "Fe4": -0.19}, "mean_basin_volumes_Å3": {"Nb": 14.2, "Mo": 16.1, "Fe": 12.0}}, "ground_state": {"method": "r²SCAN", "program": "our DFT code", "energy_above_hull_meV_per_atom": 120, "magnetic_order": "ferromagnetic"}, "run_times": {"this_property": ["Our DFT code, r²SCAN single point with Bader charges (12 atoms, 800 k-points, spin-polarised): 61 s on 16 vCPUs (AMD EPYC)."]}}